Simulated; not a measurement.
{"formula": "BiAuOS", "space_group": "P2_1", "property": "refractive index and optical absorption", "method": {"name": "r²SCAN with spin–orbit coupling, by independent particles, with the shift that would give HSE06's gap without the coupling, and without excitons, local fields or phonons", "program": "dft", "known_error": "In our tests it missed 15 measured gaps of compounds of Tl, Pb or Bi by 0.4 eV on average, mostly too low, and eight refractive indices were 4% too high."}, "notes": ["Each transition is smeared by 0.1 eV, which limits how well an onset is placed.", "The remaining notes are on the crystal's structure and ground state.", "Without spin–orbit coupling, the gap in r²SCAN of a compound of Pb, Bi or Po can be far wider than the real one, as it is in PbTe and Bi₂Te₃.", "With spin–orbit coupling a gap in r²SCAN is usually too narrow, so it needn't be nearer the real one than the gap without."], "caution": "Some of these results are doubtful; see the notes after them.", "values": {"refractive_index_at_long_wavelengths": 2.92, "electronic_permittivity": 8.51, "refractive_index_at_589_nm": 3.54, "refractive_index_at_589_nm_by_polarisation": {"at 49° from c": 3.32, "along b": 3.56, "at 41° from a": 3.72}, "birefringence_at_long_wavelengths": 0.107, "birefringence_at_589_nm": 0.398, "abbe_number": null, "onset_of_direct_absorption_at_1_per_μm_eV": 1.84, "onset_above_band_gap_eV": 0.21, "onset_of_direct_absorption_at_10_per_μm_eV": 2.32, "direct_absorption_at_589_nm_per_μm": 2.6, "efficiency_of_an_ideal_solar_cell_0.5_μm_thick_by_direct_absorption_percent": 23.5}, "structure": {"cell": {"a": 5.721, "b": 5.684, "c": 10.705, "beta": 98.58}, "sites": [["Bi", "2a", -0.0035, 0, 0.1239], ["Bi", "2a", 0.4664, 0.9982, 0.8902], ["Au", "2a", 0.144, 0.4377, 0.487], ["Au", "2a", 0.4064, 0.188, 0.3117], ["O", "2a", 0.2549, 0.2487, 0.9977], ["O", "2a", 0.2603, 0.7321, 0.9916], ["S", "2a", 0.0808, 0.4593, 0.2682], ["S", "2a", 0.3071, 0.4095, 0.6967]], "relaxed_in": "r²SCAN", "starting_structure": "a calculated one from the Open Quantum Materials Database"}, "ground_state": {"method": "r²SCAN", "program": "dft", "energy_above_hull_meV_per_atom": 83, "magnetic_order": "none"}, "notes_on_the_results": {"notes": ["Every transition is moved up by 0.49 eV, which without the coupling would make the least direct gap 1.98 eV, as in HSE06. The coupling narrows r²SCAN's least direct gap by 0.34 eV, to 1.16 eV, which the shift makes 1.64 eV. It narrows r²SCAN's band gap by 0.35 eV, and the same change turns the 1.98 eV in HSE06 into 1.63 eV.", "Some polarisation reaches 1 per μm at 1.77 eV, and at 2.04 eV all of them do, a spread of 0.28 eV. The first polarisation lies perpendicular to the bc plane and the last nearly perpendicular to the ab plane, 77° apart.", "Up to 9 eV, the mean ε₂, smoothed by 0.1 eV, has a peak of 9.8 at 4.7 eV.", "Light of 589 nm lies above the direct gap, so the index there is the real part of a complex one, which we haven't tested and which can change fast with the wavelength. The mean index rises by 0.3124 from 656 to 486 nm, for an Abbe number of 8.1, which doesn't count, since the crystal absorbs at or near those wavelengths.", "Sunlight (AM1.5G) offers 24.7 mA/cm² above the band gap of 1.63 eV, of which a film 500 nm thick on a mirror, with no reflection at its front, absorbs 19.3. With only the radiative loss of a perfect absorber with that gap, a film's efficiency would be 23.5%.", "Without the coupling, by the same functional and shift, absorption would reach 1 per μm at 2.15 eV, which is 0.17 eV above its band gap of 1.98 eV; the spread between polarisations would be 0.29 eV; at 589 nm the absorption would be 0.69 per μm and the index 3.17; a film's efficiency would be 18.1%."]}, "run_times": {"this_property": ["r²SCAN single point (16 atoms, 36 k-points): 11 s on 4 vCPUs (AMD EPYC).", "HSE06 single point with band energies (16 atoms, 48 k-points, bands at 5 k-points): 51 s on 16 vCPUs (AMD EPYC).", "r²SCAN+SOC single point with band energies (16 atoms, 36 k-points, with a search for the band edges over many further k-points): 27 s on 16 vCPUs (AMD EPYC).", "r²SCAN+SOC single point with independent-particle optics (16 atoms, 90 k-points, 720-point k-mesh for the optics, 316 bands): 13 min on 16 vCPUs (AMD EPYC).", "r²SCAN single point with independent-particle optics (16 atoms, 90 k-points, 720-point k-mesh for the optics, 158 bands): 63 s on 16 vCPUs (AMD EPYC).", "r²SCAN single point with independent-particle optics (16 atoms, 48 k-points, 24-point k-mesh for the optics, 158 bands, k·p interpolation between the k-points): 66 s on 4 vCPUs (AMD EPYC).", "Together these used 4.2 vCPU-hours."]}}